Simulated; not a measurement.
{"formula": "LaNiRhGa", "space_group": "R3m", "property": "relaxed structure and formation energy", "method": {"name": "r²SCAN", "program": "dft", "known_error": "On alloys and other crystals with few anions or none in our tests, it missed measured formation enthalpies by 0.05 eV per atom and volumes by 1.5% on average. Its competing phases and elements may have used any of our builds. Put on one zero, their energies agreed within 0.13 meV per atom in nine of ten, but about one magnetic run in fifty ended in another state."}, "notes": ["A learned potential took the relaxation's first steps, and DFT finished it. No distortion of lower symmetry was looked for, except any that an order of spins or orbitals brings, so the crystal may be unstable against one.", "The hull is built from a list of measured and predicted phases of these elements, in the same method. Most of those were relaxed by a learned potential and then loosely by DFT, which in a few left the potential's cell as it was.", "In our tests the cohesive energies of 22 transition metals missed by 0.4 eV per atom on average, and a compound carries its elements' errors in proportion.", "The states at the Fermi level are averaged over about 0.1 eV.", "The formation energy is relative to double hcp La, ferromagnetic fcc Ni, fcc Rh and α-Ga.", "Our list of phases has no other structure of this formula, so none was compared."], "structure": {"cell": {"a": 4.262, "c": 14.633}, "sites": [["La", "3a", 0, 0, 0], ["Ni", "3a", 0, 0, 0.1937], ["Rh", "3a", 0, 0, 0.7971], ["Ga", "3a", 0, 0, 0.498]], "relaxed_in": "r²SCAN", "before_relaxation": {"source": "a calculated one from the Alexandria database", "space_group": "R3m", "cell": {"a": 4.3, "c": 14.587}, "sites": [["La", "3a", 0, 0, 0], ["Ni", "3a", 0, 0, 0.1968], ["Rh", "3a", 0, 0, 0.795], ["Ga", "3a", 0, 0, 0.4988]]}}, "values": {"formation_energy_eV_per_atom": -0.655, "energy_above_hull_meV_per_atom": 49, "cohesive_energy_eV_per_atom": 4.87, "band_gap_eV": 0.0, "states_at_fermi_level_per_eV_per_atom": 0.51, "unenhanced_sommerfeld_coefficient_mJ_per_K2_per_mol_of_atoms": 1.21, "density_g_per_cm3": 8.01, "volume_Å3_per_atom": 19.18, "magnetic_order": "none", "dimensions_of_bonding": 3, "is_polar": true, "nearest_neighbours_Å": {"Ni–Ga": 2.5, "Rh–Ga": 2.51, "La–Ni": 2.83}, "neighbours": {"La": "4 Ni (1 at 2.83 and 3 at 3.20 Å), 4 Rh (1 at 2.97 and 3 at 3.11 Å) and 6 Ga (3 at 3.44 and 3 at 3.48 Å)", "Ni": "3 Ga at 2.50 Å, 3 Rh at 2.63 Å and 4 La (1 at 2.83 and 3 at 3.20 Å)", "Rh": "3 Ga at 2.51 Å, 3 Ni at 2.63 Å and 4 La (1 at 2.97 and 3 at 3.11 Å)", "Ga": "3 Ni at 2.50 Å, 3 Rh at 2.51 Å and 6 La (3 at 3.44 and 3 at 3.48 Å) [distorted icosahedron]"}, "lowest_mixture_of_other_formulas": [{"formula": "LaNi4Ga", "space_group": "Cmmm", "share_of_atoms": 0.375, "formation_energy_eV_per_atom": -0.408, "structure_is_by_analogy": true}, {"formula": "LaRhGa", "space_group": "Pnma", "share_of_atoms": 0.281, "formation_energy_eV_per_atom": -0.883, "structure_is_by_analogy": true}, {"formula": "La2Rh3Ga", "space_group": "R-3m", "share_of_atoms": 0.188, "formation_energy_eV_per_atom": -0.864, "structure_is_from": "Alexandria"}, {"formula": "LaRh2Ga2", "space_group": "I4/mmm", "share_of_atoms": 0.156, "formation_energy_eV_per_atom": -0.9, "structure_is_from": "OQMD"}], "energy_above_that_mixture_meV_per_atom": 49}, "notes_on_the_results": {"notes": ["No lower state came from starting with parallel or opposed spins."]}, "run_times": {"relaxation_and_ground_state": ["The learned potential PET-OMat, first guess at the structure, which DFT may not use (4 atoms): 9 s on 4 vCPUs (AMD EPYC).", "r²SCAN single point, 8 runs: from 8 s (4 atoms, 448 k-points, light settings) to 39 s (8 atoms, 224 k-points, spin-polarised, light settings) on 4 vCPUs (AMD EPYC), summing to 2.0 min.", "r²SCAN single point (8 atoms, 256 k-points, spin-polarised, light settings): 16 s on 16 vCPUs (AMD EPYC).", "r²SCAN relaxation (4 atoms, 675 k-points, 6 steps): 19 s on 4 vCPUs (AMD EPYC).", "r²SCAN relaxation (4 atoms, 3,125 k-points, 6 steps): 17 s on 16 vCPUs (AMD EPYC).", "r²SCAN single point with band energies (4 atoms, 675 k-points, bands at 317 k-points): 23 s on 4 vCPUs (AMD EPYC).", "Together these used 20 vCPU-minutes."]}}